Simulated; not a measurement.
{"formula": "Ti3Mo2Ir", "space_group": "Cmmm", "property": "optical response and colour of a metal", "method": {"name": "r²SCAN", "program": "dft", "known_error": "In our tests on 21 metals, its reflectance near 633 nm missed the measured one by 4 percentage points in the median, but by 19 to 28 in copper, TiN and AuAl₂, and in an earlier test by 38 in VN."}, "notes": ["The spectrum is that of independent particles, without local fields or spin–orbit coupling. The free electrons' damping isn't calculated, but taken as 0.1 eV. The transitions between bands are smeared by 0.1 eV, and their lifetimes, which would smooth peaks and dips, are left out.", "A reflectance is a flat surface's at normal incidence, and the colour is that of its mirror reflection in daylight. They and ε are means over polarisations. The film is free-standing and has that mean ε, and the sunlight is AM1.5G. The sphere is far smaller than the wavelength, and a value for a range is a mean over photon energy.", "The lowest plasmon is taken as the first energy at which ε₁ rises through zero with an ε₂ under 2, or under 5 if that zero is sharp. The strongest peak of energy loss can lie far higher. Over 8 eV ε₁ often grazes zero, so the plasmon can be many eV wide, and another zero could have counted. Its energy hasn't been tested against measurement."], "values": {"unscreened_plasma_energy_of_free_electrons_eV": 6.24, "least_unscreened_plasma_energy_over_polarisations_eV": 5.6, "polarisation_of_plasmon_and_onset": "along c", "lowest_plasmon_eV": 11.3, "interband_onset_eV": null, "reflectance_percent": {"450 nm": 53, "550 nm": 59, "633 nm": 59, "650 nm": 60}, "permittivity_at_633_nm": {"ε1": -0.96, "ε2": 28}, "interband_ε2": {"0.5 eV": 74, "0.75 eV": 47, "1 eV": 32, "1.25 eV": 19, "1.5 eV": 24, "2 eV": 27, "3 eV": 19, "5 eV": 13}, "plasmonic_quality_−ε1/ε2_at_633_nm": 0.03, "colour_CIELAB": {"L*": 81, "a*": -1, "b*": 5, "C*": 5}, "sunlight_absorbed_by_an_opaque_piece_percent": 36, "daylight_through_a_10_nm_film_percent": 17, "width_of_hyperbolic_range_eV": 0.0, "absorption_of_a_small_sphere_in_water_um2_per_um3": {"400 to 700 nm": 11, "700 to 1350 nm": 4.8}, "mean_interband_ε2_from_800_to_2500_nm": 36}, "structure": {"cell": {"a": 4.476, "b": 13.285, "c": 3.085}, "sites": [["Ti", "2a", 0, 0, 0], ["Ti", "4i", 0, 0.3338, 0], ["Mo", "4j", 0, 0.1665, 0.5], ["Ir", "2c", 0.5, 0, 0.5]], "relaxed_in": "r²SCAN", "starting_structure": "a calculated one from the Alexandria database"}, "ground_state": {"method": "r²SCAN", "program": "dft", "energy_above_hull_meV_per_atom": 49, "magnetic_order": "none"}, "notes_on_the_results": {"notes": ["The free electrons' plasma energy is 6.24 eV (5.9 along a, 5.6 along b and 7.1 along c). The plasmon is given for light polarised along c, where the crystal conducts best. That polarisation's ε₁ first rises through zero at 3.25 eV, but with an ε₂ of 16 that is too damped to count as a plasmon. The lowest zero that is sharp, or has little loss, is the plasmon at 11.30 eV.", "Up to 8 eV, the mean ε₂ of the transitions between bands has local peaks of 29 at 1.8 eV and 25 at 3.7 eV. For light polarised along c, the ε₂ of the transitions between bands is already over 1 at 0.3 eV, the lowest energy that is looked at, so no onset is given. A clear window, in which it stays under 1 just above the plasmon, is looked for only where the plasmon lies under 5 eV.", "At 633 nm, by axis, ε is 3.3 + 26i along a, −0.12 + 28i along b and −6.1 + 29i along c. Depending on the polarisation, it reflects 56% along a, 59% along b and 63% along c, a contrast of 8 points by the unrounded values.", "Between 0.5 and 5 eV, a small sphere of it in water absorbs with its most prominent peak at 1.38 eV, where its cross-section for each volume is 7.1 μm² per μm³ and ε is −3.5 + 17i for the polarisation that absorbs most. By 5 eV that cross-section has risen further, to 37. The sphere's plasmon needs ε₁ near −3.5 and a small ε₂.", "From 1.45 eV to 3.25 eV, ε₁ is negative for one polarisation and positive for another, and that is the widest of several such stretches. But to count as hyperbolic it has to be larger in size than ε₂ in both, and no such range is 0.05 eV wide. Within that stretch it comes nearest at 2.78 eV, where ε is 2.8 + 19i along a, 4.7 + 20i along b and −4.2 + 19i along c."]}, "run_times": {"this_property": ["r²SCAN single point with independent-particle optics (6 atoms, 640 k-points, 160-point k-mesh for the optics, 101 bands, k·p interpolation between the k-points): 56 s on 4 vCPUs (AMD EPYC)."]}}